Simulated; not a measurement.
{"formula": "Mn2Hf3S8", "space_group": "C2/m", "property": "relaxed structure and formation energy", "method": {"name": "r²SCAN", "program": "dft", "known_error": "On compounds other than oxides and halides in our tests, it missed measured formation enthalpies by 0.06 eV per atom and volumes by 1.6% on average. Its competing phases and elements may have used any of our builds. Put on one zero, their energies agreed within 0.13 meV per atom in nine of ten, but about one magnetic run in fifty ended in another state."}, "notes": ["A learned potential took the relaxation's first steps, and DFT finished it. No distortion of lower symmetry was looked for, except any that an order of spins or orbitals brings, so the crystal may be unstable against one.", "The values with spin–orbit coupling rest on a further run, with no atom moved and the spins started along c. All the others leave it out.", "The hull is built from a list of measured and predicted phases of these elements, in the same method. Most of those were relaxed by a learned potential and then loosely by DFT, which in a few left the potential's cell as it was.", "In our tests the cohesive energies of 22 transition metals missed by 0.4 eV per atom on average, and a compound carries its elements' errors in proportion.", "A label such as Hf1 counts that element's sites, in the structure's order.", "Our list of phases has no other structure of this formula, so none was compared.", "Its gap is called direct or indirect in the zone of the magnetic cell, which is twice as large as the crystal's primitive cell and folds its bands.", "r²SCAN can choose the wrong magnetic order, or give one to a crystal that really has none."], "caution": "Some of these results are doubtful; see the notes after them.", "structure": {"cell": {"a": 12.002, "b": 7.289, "c": 6.407, "beta": 95.86}, "sites": [["Mn", "4i", 0.2822, 0, 0.9371], ["Hf", "2a", 0, 0, 0], ["Hf", "4h", 0, 0.254, 0.5], ["S", "4i", 0.1173, 0, 0.3493], ["S", "4i", 0.3813, 0, 0.6271], ["S", "8j", 0.1262, 0.2385, 0.851]], "relaxed_in": "r²SCAN", "before_relaxation": {"source": "a calculated one from the Alexandria database", "space_group": "C2/m", "cell": {"a": 12.01, "b": 7.279, "c": 6.406, "beta": 96.09}, "sites": [["Mn", "4i", 0.2805, 0, 0.9335], ["Hf", "2a", 0, 0, 0], ["Hf", "4h", 0, 0.2532, 0.5], ["S", "4i", 0.118, 0, 0.351], ["S", "4i", 0.3811, 0, 0.6287], ["S", "8j", 0.1269, 0.2395, 0.8528]]}}, "values": {"formation_energy_eV_per_atom": -1.554, "energy_above_hull_meV_per_atom": 40, "cohesive_energy_eV_per_atom": 5.34, "band_gap_eV": 0.87, "gap_is_direct": false, "least_direct_gap_eV": 0.89, "density_g_per_cm3": 5.37, "volume_Å3_per_atom": 21.45, "magnetic_order": "antiferromagnetic", "kind_of_order_is_decided_in_this_method": true, "net_moment_μB_per_formula_unit": 0.0, "formation_energy_with_spin_orbit_eV_per_atom": -1.552, "band_gap_with_spin_orbit_eV": 0.87, "dimensions_of_bonding": 3, "is_polar": false, "nearest_neighbours_Å": {"Mn–S": 2.42, "Hf–S": 2.48}, "neighbours": {"Mn": "5 S (1 at 2.42, 2 at 2.53 and 2 at 2.57 Å) [MnS₅ square pyramid]", "Hf1": "6 S (2 at 2.52 and 4 at 2.55 Å) [HfS₆ octahedron, angles 86 to 94°]", "Hf2": "6 S (2 at 2.48, 2 at 2.57 and 2 at 2.58 Å) [HfS₆ octahedron, angles 86 to 93°]", "S1": "3 Hf (1 at 2.52 and 2 at 2.57 Å)", "S2": "1 Mn at 2.42 Å and 2 Hf at 2.48 Å", "S3": "2 Mn at 2.53 and 2.57 Å and 2 Hf at 2.55 and 2.58 Å"}, "shortest_distances_of_other_pairs_Å": {"Mn–Hf": 3.45, "Hf–Hf": 3.59, "Mn–Mn": 3.83}, "lowest_mixture_of_other_formulas": [{"formula": "HfS2", "space_group": "P-3m1", "share_of_atoms": 0.692, "formation_energy_eV_per_atom": -1.804, "structure_is_from": "the Materials Project"}, {"formula": "MnS", "space_group": "F-43m", "share_of_atoms": 0.308, "formation_energy_eV_per_atom": -1.12, "structure_is_from": "the Materials Project"}], "energy_above_that_mixture_meV_per_atom": 40}, "notes_on_the_results": {"notes": ["Through its 5 S, Mn shares edges with 2 Mn and 1 Hf, and corners with 8 Hf. Through its 6 S, Hf1 shares edges with 2 Mn and 4 Hf, and corners with 4 Mn. Through its 6 S, Hf2 shares edges with 4 Hf, and corners with 6 Mn.", "The formation energy is relative to antiferromagnetic δ-Mn (lower in r²SCAN than its usual form), hcp Hf and orthorhombic S₈.", "The MnS in the mixture lies 45 meV per atom below its usual form, which is in space group Fm-3m (COD 9008675).", "Without a U, the gap in r²SCAN of a compound with moments on an open d shell can be several times too narrow."]}, "run_times": {"relaxation_and_ground_state": ["The learned potential PET-OMat, first guess at the structure, which DFT may not use (13 atoms): 19 s on 4 vCPUs (AMD EPYC).", "r²SCAN single point, 4 runs (13 atoms, spin-polarised): from 15 s (64 k-points, light settings) to 22 s (72 k-points, light settings) on 4 vCPUs (AMD EPYC), summing to 72 s.", "r²SCAN single point, 13 runs (spin-polarised): from 8 s (26 atoms, 36 k-points, light settings) to 38 s (26 atoms, 72 k-points) on 16 vCPUs (AMD EPYC), summing to 3.6 min.", "r²SCAN relaxation (13 atoms, 72 k-points, spin-polarised, 6 steps): 19 s on 16 vCPUs (AMD EPYC).", "r²SCAN single point with band energies, 5 runs (26 atoms, spin-polarised): from 20 s (24 k-points, bands at 13 k-points) to 80 s (72 k-points, bands at 89 k-points) on 16 vCPUs (AMD EPYC), summing to 3.6 min.", "r²SCAN+SOC single point with band energies (26 atoms, 24 k-points, bands at 13 k-points): 53 s on 16 vCPUs (AMD EPYC).", "Together these used 2.4 vCPU-hours."]}}